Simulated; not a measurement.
{"formula": "OsCl2F2", "space_group": "Cmmm", "property": "magnetic ground state among collinear orders", "method": {"name": "r²SCAN+rVV10", "program": "dft", "known_error": "On insulators without a U in our tests, it told rightly whether a magnet has a net moment or is an antiferromagnet in 124 of 135, missed measured ordered moments by 0.4 μB on average, and gave an order to 9 of 22 that really have none. Its competing phases and elements may have used any of our builds. Put on one zero, their energies agreed within 0.13 meV per atom in nine of ten, but about one magnetic run in fifty ended in another state."}, "notes": ["The moments are spins alone, and a site's is that within a sphere whose radius is about 0.4 of its atom's shortest bond. That holds only a third to three quarters of a 4d or 5d ion's spin.", "The values with spin–orbit coupling rest on a further run, with no atom moved and the spins started along c. All the others leave it out.", "Without a U, the gap in r²SCAN+rVV10 of a compound with moments on an open d shell can be several times too narrow.", "The magnetic orders were compared without spin–orbit coupling, which is strong on Os, and can change which is lowest."], "caution": "Some of these results are doubtful; see the notes after them.", "structure": {"cell": {"a": 7.301, "b": 6.735, "c": 3.548}, "sites": [["Os", "2a", 0, 0, 0], ["Cl", "4j", 0, 0.2304, 0.5], ["F", "4g", 0.2583, 0, 0]], "relaxed_in": "r²SCAN+rVV10", "starting_structure": "a calculated one, made by putting other elements into a structure from the Materials Project or the Crystallography Open Database and relaxing it with the learned potential PET-OMat"}, "values": {"magnetic_order": "antiferromagnetic", "kind_of_order_is_decided_in_this_method": true, "net_moment_μB_per_formula_unit": 0.0, "site_moments_μB": {"Os": [0.9, -0.9], "F": [0.17, -0.17]}, "with_spin_orbit": {"sizes_of_spin_moments_μB": {"Os": 0.86, "F": 0.16}}, "without_it_on_the_same_k_points": {"sizes_of_spin_moments_μB": {"Os": 0.9, "F": 0.17}}, "list_of_orders": [{"order": "the ground state's order (spins opposed in all of the Os–Os pairs at 3.55 Å, none at 5.00 Å and none at 6.77 Å)", "energy_meV_per_magnetic_atom": -43}, {"order": "spins opposed in all of the Os–Os pairs at 3.55 Å, 1/4 at 5.00 Å and half at 6.77 Å", "energy_meV_per_magnetic_atom": -42}, {"order": "spins opposed in all of the Os–Os pairs at 3.55 Å, half at 5.00 Å and none at 6.77 Å", "energy_meV_per_magnetic_atom": -41}, {"order": "spins opposed in all of the Os–Os pairs at 3.55 Å, half at 5.00 Å and all at 6.77 Å", "energy_meV_per_magnetic_atom": -40}, {"order": "parallel spins", "energy_meV_per_magnetic_atom": 0}]}, "ground_state": {"method": "r²SCAN+rVV10", "program": "dft", "energy_above_hull_meV_per_atom": 0}, "notes_on_the_results": {"notes": ["By their coarse meshes of k-points, the list's energies can be several meV off.", "The crystal's relaxation moved far from the starting structure.", "Spins are opposed in all of the Os–Os pairs at 3.55 Å and in none at 4.97 Å. The spins form alternating (001) layers, 3.5 Å apart.", "This is the lowest state found from 15 collinear starts. The list's distances and energies, per Os, are from rougher runs with fewer k-points, on the structure relaxed from parallel spins. With the two compared states relaxed and with the full k-points, this state lies 45 meV per Os below parallel spins. The list leaves out further states, from −38 up.", "By the formula's charges, its Os has four 5d electrons, and in an octahedron spin–orbit coupling usually leaves such an ion with no moment (J = 0). So the real crystal may well have no moments on Os, and no order of them. In our tests K₂OsBr₆ and Ba₂YIrO₆ kept their moments even with the coupling, though both are really non-magnetic (Warzanowski et al., doi:10.1103/PhysRevB.108.125120, 2023; and Hammerath et al., arXiv:1707.06027, 2017)."]}}